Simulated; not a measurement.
{"formula": "CoSi2", "space_group": "Fm-3m", "property": "dilute substitutional solute", "of": {"solute": "Y"}, "method": {"name": "r²SCAN supercell, relaxed in a fixed cell and corrected for its strain", "program": "dft", "known_error": "In pure non-magnetic metals, plain r²SCAN missed 22 measured heats of solution by 0.13 eV on average and up to 0.5, 32 changes of volume by 0.6 Å³ and up to 3.8, with transition metals' the worst, and 18 bindings with a vacancy by 0.07 eV and up to 0.2, and all three heats at saturation were 0.3 to 0.7 eV too high; no compound was checked."}, "notes": ["One atom of Y took the place of one of Si or Co in a supercell of 60 atoms that repeats every 9.9 Å, and the atoms were relaxed in the fixed cell. Each of two unlike sites was calculated.", "No site between the atoms was calculated. Each relaxation kept its starting symmetry, so a lower form with less would have been missed. Zero-point motion and the entropy of vibrations are left out."], "caution": "Some of these results are doubtful; see the notes after them.", "values": {"replaces": "Si", "heat_of_solution_from_its_element_eV": 1.98, "chemical_potential_of_the_replaced_atom_for_that_heat_from_its_element_eV": -0.25, "heat_of_solution_at_saturation_eV": 3.94, "change_of_volume_Å3_per_solute_atom": 16.6, "strongest_binding_with_a_neighbouring_vacancy_that_is_not_rare_at_that_chemical_potential_eV": 1.39, "that_vacancy_is_of": "Co"}, "structure": {"cell": {"a": 5.315}, "sites": [["Co", "4a", 0, 0, 0], ["Si", "8c", 0.25, 0.25, 0.25]], "relaxed_in": "r²SCAN", "starting_structure": "a measured one from the Crystallography Open Database"}, "ground_state": {"method": "r²SCAN", "program": "dft", "energy_above_hull_meV_per_atom": 0, "magnetic_order": "none"}, "notes_on_the_results": {"notes": ["Its heat of solution on Si is 1.98 eV, counted from hcp Y (space group P6_3/mmc, ferromagnetic in r²SCAN, unlike the real metal; the moments lower it by about 40 meV per atom). That is for the growth of the host that favours the solute most, with a chemical potential, counted from the element at 0 K, of −0.25 eV for Si, in equilibrium with solid CoSi from the Materials Project. It would be 3.09 eV on Co, in the growth that favours each. So those differences aren't site preferences. In a growth in which the host is poorest in Si, the Y prefers the site of Si to that of Co by 1.60 eV. In a growth in which the host is poorest in Co, the Y prefers the site of Si to that of Co by 0.86 eV. At saturation the heat on Si is 3.94 eV, with chemical potentials, counted from the elements at 0 K, of −1.96 eV for Y and −0.25 eV for Si, in equilibrium with solid CoSi from the Materials Project and solid YCo₃Si₆ from our own calculations. That heat depends on how stable solid YCo₃Si₆ really is, for which only a predicted structure was used. The higher that is, the less dissolves.", "Relaxing moves the nearest atoms: 4 Co by 0.16 Å outwards on average; 6 Si by 0.13 Å outwards on average. By the cell's stress and the host's bulk modulus, each atom of Y would swell the crystal by 16.6 Å³, or 132% of a mean atom's volume. For the fixed cell's strain, 0.15 eV has been taken off its energy there. For so large a misfit, larger cells changed the heats by up to 0.2 eV in our tests. No moment was put on the solute.", "Its binding energy with a vacancy of Co at 2.30 Å is 1.39 eV, so they attract. There the Y, which is on Si, moves 0.63 Å towards the empty site, which is 27% of the way. With other neighbours it is 1.34 eV for Si at 2.66 Å. Each is counted from the solute and the vacancy in cells of their own, with every cell corrected for its strain. A lone vacancy takes 1.30 eV on Co and 2.09 eV on Si, in the growth for which the heat of solution is given. A kind that takes over 0.3 eV more than the cheapest is rare, and its binding doesn't count."]}, "run_times": {"this_property": ["Choice of a supercell: 4 s on 16 vCPUs (Intel Xeon).", "r²SCAN single point, 7 runs: from 14 s (3 atoms, 3,840 k-points) to 9.5 min (59 atoms, 192 k-points) on 4 vCPUs, summing to 16 min.", "r²SCAN single point, 8 runs: from 24 s (60 atoms, 3×3×3 k-mesh, spin-polarised) to 4.3 min (59 atoms, 192 k-points) on 16 vCPUs (AMD EPYC), summing to 13 min.", "r²SCAN relaxation in a fixed cell, 9 runs (3×3×3 k-mesh): from 30 s (60 atoms, 5 steps) to 2.4 min (59 atoms, 8 steps) on 16 vCPUs, summing to 9.0 min.", "r²SCAN relaxation in a fixed cell (59 atoms, 3×3×3 k-mesh, 4 steps): 3 s on one H100 GPU.", "r²SCAN relaxation in a fixed cell, 2 runs (60 atoms, 3×3×3 k-mesh): 65 s (5 steps) and 79 s (4 steps) on 4 vCPUs.", "Together these used 7.1 vCPU-hours and 3 s of an H100.", "Its runs, timed or not, include those on the perfect crystal, but not any shared ones behind its elements' energies and its competing phases."]}}